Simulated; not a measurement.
{"formula": "PdPtSe4", "space_group": "C2/m", "property": "plasma frequency and Fermi velocity", "method": {"name": "r²SCAN+rVV10", "program": "The DFT code and BoltzTraP2 26.3.1", "known_error": "In our tests on 28 metals, its plasma frequencies missed the measured ones by 13% in the median and were mostly too high, most of all in the magnets Fe and FeSn, at 1.7 and 2.6 times the measured."}, "notes": ["BoltzTraP2 interpolated the bands from 1231 irreducible k-points. The sums over the Fermi surface are at 300 K, without spin–orbit coupling. The plasma frequency is Drude's, unscreened. All electrons are taken to have one mean free path λ, which isn't calculated. Correlations that make electrons heavier are left out."], "values": {"plasma_frequency_eV": 3.01, "rms_fermi_velocity_1e5_m_per_s": 4.65, "resistivity_times_mean_free_path_1e-16_ohm_m2": 27.1, "lowest_plasma_frequency_eV": 2.73, "highest_plasma_frequency_eV": 3.24, "resistivity_times_mean_free_path_along_best_axis_1e-16_ohm_m2": 24.0, "resistivity_times_mean_free_path_along_worst_axis_1e-16_ohm_m2": 30.8}, "structure": {"cell": {"a": 11.949, "b": 3.747, "c": 6.486, "beta": 122.83}, "sites": [["Pd", "2a", 0, 0, 0], ["Pt", "2d", 0, 0.5, 0.5], ["Se", "4i", 0.1276, 0, 0.4619], ["Se", "4i", 0.3699, 0, 0.0383]], "relaxed_in": "r²SCAN+rVV10", "starting_structure": "a calculated one from the Alexandria database"}, "ground_state": {"method": "r²SCAN+rVV10", "program": "dft", "energy_above_hull_meV_per_atom": 3, "magnetic_order": "none"}, "notes_on_the_results": {"notes": ["The plasma frequency is 3.24 eV along b, 3.03 at 14° from [10−1] and 2.73 at 24° from [101], with a root mean square of 3.01. On their own k-mesh, these sums have 0.33 states per eV and atom at the Fermi level.", "The resistivity times λ is 24.0 × 10⁻¹⁶ Ω m² along b, 27.2 at 10° from [10−1] and 30.8 at 27° from [101], with a harmonic mean of 27.1."]}, "run_times": {"this_property": ["r²SCAN+rVV10 single point with band energies, 5 runs (6 atoms, 384 k-points): from 10 s (bands at 176 k-points) to 18 s (bands at 1,231 k-points) on 16 vCPUs (AMD EPYC), summing to 71 s.", "BoltzTraP2, band interpolation and Boltzmann transport, 3 runs (6 atoms, 5 bands): from 8 s (176 irreducible k-points) to 14 s (1,231 irreducible k-points) on 4 vCPUs (AMD EPYC), summing to 32 s.", "Together these used 21 vCPU-minutes."]}}